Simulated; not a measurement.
{"formula": "Sc4RuAl", "space_group": "F-43m", "property": "optical response and colour of a metal", "method": {"name": "r²SCAN", "program": "dft", "known_error": "In our tests on 21 metals, its reflectance near 633 nm missed the measured one by 4 percentage points in the median, but by 19 to 28 in copper, TiN and AuAl₂, and in an earlier test by 38 in VN."}, "notes": ["The spectrum is that of independent particles, without local fields or spin–orbit coupling. The free electrons' damping isn't calculated, but taken as 0.1 eV. The transitions between bands are smeared by 0.1 eV, and their lifetimes, which would smooth peaks and dips, are left out.", "A reflectance is a flat surface's at normal incidence, and the colour is that of its mirror reflection in daylight. They and ε are means over polarisations. The film is free-standing and has that mean ε, and the sunlight is AM1.5G. The sphere is far smaller than the wavelength, and a value for a range is a mean over photon energy. The dip is the lowest clear local minimum from 390 to 750 nm, and its place is only rough.", "The lowest plasmon is taken as the first energy at which ε₁ rises through zero with an ε₂ under 2, or under 5 if that zero is sharp. The strongest peak of energy loss can lie far higher. Over 8 eV ε₁ often grazes zero, so the plasmon can be many eV wide, and another zero could have counted. Its energy hasn't been tested against measurement."], "values": {"unscreened_plasma_energy_of_free_electrons_eV": 1.1, "lowest_plasmon_eV": 13.04, "interband_onset_eV": null, "reflectance_percent": {"450 nm": 56, "550 nm": 57, "633 nm": 54, "650 nm": 53}, "permittivity_at_633_nm": {"ε1": 2.5, "ε2": 23}, "dip_in_reflectance": {"wavelength_nm": 670, "reflectance_percent": 53}, "interband_ε2": {"0.5 eV": 88, "0.75 eV": 56, "1 eV": 46, "1.25 eV": 40, "1.5 eV": 23, "2 eV": 24, "3 eV": 13, "5 eV": 6.5}, "colour_CIELAB": {"L*": 80, "a*": -2, "b*": 1, "C*": 2}, "sunlight_absorbed_by_an_opaque_piece_percent": 41, "daylight_through_a_10_nm_film_percent": 20, "absorption_of_a_small_sphere_in_water_um2_per_um3": {"400 to 700 nm": 15, "700 to 1350 nm": 5.0}, "mean_interband_ε2_from_800_to_2500_nm": 47}, "structure": {"cell": {"a": 12.566}, "sites": [["Sc", "16e", 0.1041, 0.1041, 0.1041], ["Sc", "24f", 0.3096, 0, 0], ["Sc", "24g", 0.5564, 0.25, 0.25], ["Ru", "16e", 0.8927, 0.8927, 0.8927], ["Al", "16e", 0.3301, 0.3301, 0.3301]], "relaxed_in": "r²SCAN", "starting_structure": "a calculated one from the Alexandria database"}, "ground_state": {"method": "r²SCAN", "program": "dft", "energy_above_hull_meV_per_atom": 28, "magnetic_order": "none"}, "notes_on_the_results": {"notes": ["The mean ε₁ first rises through zero at 1.73 eV, but with an ε₂ of 21 that is too damped to count as a plasmon. The lowest zero that is sharp, or has little loss, is the plasmon at 13.04 eV.", "Up to 8 eV, the mean ε₂ of the transitions between bands has a local peak of 8.3 at 5.2 eV. It is already over 1 at 0.3 eV, the lowest energy that is looked at, so no onset is given. A clear window, in which it stays under 1 just above the plasmon, is looked for only where the plasmon lies under 5 eV.", "Between 0.5 and 5 eV, a small sphere of it in water absorbs with its most prominent peak at 4.84 eV, where its cross-section for each volume is 78 μm² per μm³ and ε is −2.1 + 6.3i. The sphere's plasmon needs ε₁ near −3.5 and a small ε₂."]}, "run_times": {"this_property": ["r²SCAN single point with independent-particle optics (24 atoms, 5×5×5 k-mesh, 369 bands, k·p interpolation between the k-points): 7.1 min on 4 vCPUs (Intel Xeon)."]}}